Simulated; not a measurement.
{"series": "Ions by the loss of Cl from MCl2(OiPr), in the gas", "what_changes": "the central atom, M", "about": "These values are gathered from the members' own records, and the series may have further members that aren't given here. A pair of members is compared in the methods that have both. The methods disagree on it if two put it in opposite orders, each by more than any stated margin, and it's otherwise too close to tell if one is within that margin. Signs are counted likewise. A percentage is null where the mean size is within the margin. Agreement between methods doesn't show that they're right.", "quantities": [{"quantity": "the threshold at 0 K of dissociative attachment, with the electron on what is lost, in eV", "methods_and_checks": ["A threshold is the least energy that an electron has to bring for the parts at rest, with no barrier or resonance calculated, and a negative one means that the step gives out energy. Single points in PySCF, in a triple-zeta basis with diffuse functions (quadruple zeta for CCSD(T)), on ωB97X-D3(BJ) structures, with a shared spin–orbit shift and, unless the value is vertical, zero-point energy. A member may never have been made. Each ion has the lowest form that any start reached. Other isomers weren't searched for, and may lie lower. Thresholds of attachment aren't checked against measurements."], "members": [{"member": "e⁻ + ScCl2(OiPr) → ScCl(OiPr) + Cl⁻", "ωB97M-V": 1.65, "PBE0-D3(BJ)": 1.68, "r²SCAN-D4": 1.73, "B2GP-PLYP-D3(BJ)": 1.77, "CCSD(T)": 1.79}, {"member": "e⁻ + YCl2(OiPr) → YCl(OiPr) + Cl⁻", "ωB97M-V": 1.78, "PBE0-D3(BJ)": 1.68, "r²SCAN-D4": 1.71, "B2GP-PLYP-D3(BJ)": 1.73, "CCSD(T)": 1.77}, {"member": "e⁻ + LaCl2(OiPr) → LaCl(OiPr) + Cl⁻", "ωB97M-V": 1.79, "PBE0-D3(BJ)": 1.68, "r²SCAN-D4": 1.67, "B2GP-PLYP-D3(BJ)": 1.72, "CCSD(T)": 1.72}, {"member": "e⁻ + ZrCl2(OiPr) → ZrCl(OiPr) + Cl⁻", "note": "The singlet of ZrCl(OiPr) lies too close to its triplet to be sure of its spin.", "ωB97M-V": 1.85, "PBE0-D3(BJ)": 1.82, "r²SCAN-D4": 1.83, "B2GP-PLYP-D3(BJ)": 1.92, "CCSD(T)": 1.9}, {"member": "e⁻ + HfCl2(OiPr) → HfCl(OiPr) + Cl⁻", "ωB97M-V": 1.44, "PBE0-D3(BJ)": 1.76, "r²SCAN-D4": 1.87, "B2GP-PLYP-D3(BJ)": 1.59, "CCSD(T)": 1.46}, {"member": "e⁻ + BCl2(OiPr) → BCl(OiPr) + Cl⁻", "ωB97M-V": 1.65, "PBE0-D3(BJ)": 1.55, "r²SCAN-D4": 1.44, "B2GP-PLYP-D3(BJ)": 1.56, "CCSD(T)": 1.6}, {"member": "e⁻ + AlCl2(OiPr) → AlCl(OiPr) + Cl⁻", "ωB97M-V": 1.54, "PBE0-D3(BJ)": 1.38, "r²SCAN-D4": 1.38, "B2GP-PLYP-D3(BJ)": 1.46, "CCSD(T)": 1.52}, {"member": "e⁻ + GaCl2(OiPr) → GaCl(OiPr) + Cl⁻", "ωB97M-V": 0.62, "PBE0-D3(BJ)": 0.61, "r²SCAN-D4": 0.57, "B2GP-PLYP-D3(BJ)": 0.69, "CCSD(T)": 0.75}, {"member": "e⁻ + SiCl2(OiPr) → SiCl(OiPr) + Cl⁻", "ωB97M-V": -1.02, "PBE0-D3(BJ)": -0.66, "r²SCAN-D4": -0.56, "B2GP-PLYP-D3(BJ)": -0.82, "CCSD(T)": -0.88}, {"member": "e⁻ + GeCl2(OiPr) → GeCl(OiPr) + Cl⁻", "ωB97M-V": -1.78, "PBE0-D3(BJ)": -1.56, "r²SCAN-D4": -1.5, "B2GP-PLYP-D3(BJ)": -1.69, "CCSD(T)": -1.73}, {"member": "e⁻ + SnCl2(OiPr) → SnCl(OiPr) + Cl⁻", "ωB97M-V": -1.77, "PBE0-D3(BJ)": -1.62, "r²SCAN-D4": -1.55, "B2GP-PLYP-D3(BJ)": -1.8, "CCSD(T)": -1.79}, {"member": "e⁻ + PCl2(OiPr) → PCl(OiPr) + Cl⁻", "ωB97M-V": 0.05, "PBE0-D3(BJ)": 0.02, "r²SCAN-D4": -0.03, "B2GP-PLYP-D3(BJ)": -0.01, "CCSD(T)": 0.03}, {"member": "e⁻ + AsCl2(OiPr) → AsCl(OiPr) + Cl⁻", "ωB97M-V": -0.18, "PBE0-D3(BJ)": -0.13, "r²SCAN-D4": -0.16, "B2GP-PLYP-D3(BJ)": -0.15, "CCSD(T)": -0.13}, {"member": "e⁻ + SbCl2(OiPr) → SbCl(OiPr) + Cl⁻", "ωB97M-V": -0.03, "PBE0-D3(BJ)": 0.03, "r²SCAN-D4": 0.01, "B2GP-PLYP-D3(BJ)": 0.02, "CCSD(T)": 0.05}], "agreement": {"margin": 0.05, "all methods": {"on_each_member's_sign": {"agree": 12, "disagree": 0, "too_close_to_tell": 2}, "on_each_pair's_order": {"agree": 79, "disagree": 6, "too_close_to_tell": 6}}, "PBE0-D3(BJ) against ωB97M-V": {"on_each_member's_sign": {"agree": 12, "disagree": 0, "too_close_to_tell": 2}, "on_each_pair's_order": {"agree": 80, "disagree": 5, "too_close_to_tell": 6}, "mean_difference": 0.0464, "mean_absolute_difference_as_percent_of_the_mean_size": 10.1, "mean_absolute_difference_in_changes_between_members_as_percent_of_their_mean_size": 12.2}, "r²SCAN-D4 against ωB97M-V": {"on_each_member's_sign": {"agree": 12, "disagree": 0, "too_close_to_tell": 2}, "on_each_pair's_order": {"agree": 79, "disagree": 6, "too_close_to_tell": 6}, "mean_difference": 0.0586, "mean_absolute_difference_as_percent_of_the_mean_size": 13.1, "mean_absolute_difference_in_changes_between_members_as_percent_of_their_mean_size": 15.9}, "B2GP-PLYP-D3(BJ) against ωB97M-V": {"on_each_member's_sign": {"agree": 12, "disagree": 0, "too_close_to_tell": 2}, "on_each_pair's_order": {"agree": 83, "disagree": 1, "too_close_to_tell": 7}, "mean_difference": 0.0286, "mean_absolute_difference_as_percent_of_the_mean_size": 6.8, "mean_absolute_difference_in_changes_between_members_as_percent_of_their_mean_size": 7.2}, "CCSD(T) against ωB97M-V": {"on_each_member's_sign": {"agree": 12, "disagree": 0, "too_close_to_tell": 2}, "on_each_pair's_order": {"agree": 85, "disagree": 1, "too_close_to_tell": 5}, "mean_difference": 0.0336, "mean_absolute_difference_as_percent_of_the_mean_size": 5.0, "mean_absolute_difference_in_changes_between_members_as_percent_of_their_mean_size": 5.4}}}, {"quantity": "the threshold at 0 K of dissociative ionisation, in eV", "methods_and_checks": ["A threshold is the least energy that an electron has to bring for the parts at rest, with no barrier or resonance calculated, and a negative one means that the step gives out energy. Single points in PySCF, in a triple-zeta basis with diffuse functions (quadruple zeta for CCSD(T)), on ωB97X-D3(BJ) structures, with a shared spin–orbit shift and, unless the value is vertical, zero-point energy. A member may never have been made. Each ion has the lowest form that any start reached. Other isomers weren't searched for, and may lie lower. The check that follows covers only the members that are marked as within it. On 16 measured thresholds of dissociative ionisation (of halomethanes, three hydrides and three carbonyls), ωB97M-V is off by a mean of 0.25 eV (2.1%), which passes the limit of 3% that was set beforehand, as do its trends."], "members": [{"member": "e⁻ + ScCl2(OiPr) → ScCl(OiPr)⁺ + Cl + 2 e⁻", "ωB97M-V": 11.48, "PBE0-D3(BJ)": 11.4, "r²SCAN-D4": 11.4, "B2GP-PLYP-D3(BJ)": 11.5, "CCSD(T)": 11.56}, {"member": "e⁻ + YCl2(OiPr) → YCl(OiPr)⁺ + Cl + 2 e⁻", "ωB97M-V": 11.21, "PBE0-D3(BJ)": 11.08, "r²SCAN-D4": 11.11, "B2GP-PLYP-D3(BJ)": 11.14, "CCSD(T)": 11.23}, {"member": "e⁻ + LaCl2(OiPr) → LaCl(OiPr)⁺ + Cl + 2 e⁻", "ωB97M-V": 10.54, "PBE0-D3(BJ)": 10.44, "r²SCAN-D4": 10.46, "B2GP-PLYP-D3(BJ)": 10.48, "CCSD(T)": 10.48}, {"member": "e⁻ + ZrCl2(OiPr) → ZrCl(OiPr)⁺ + Cl + 2 e⁻", "ωB97M-V": 11.69, "PBE0-D3(BJ)": 11.61, "r²SCAN-D4": 11.65, "B2GP-PLYP-D3(BJ)": 11.67, "CCSD(T)": 11.73}, {"member": "e⁻ + HfCl2(OiPr) → HfCl(OiPr)⁺ + Cl + 2 e⁻", "ωB97M-V": 11.86, "PBE0-D3(BJ)": 11.75, "r²SCAN-D4": 11.88, "B2GP-PLYP-D3(BJ)": 11.76, "CCSD(T)": 11.85}, {"member": "e⁻ + BCl2(OiPr) → BCl(OiPr)⁺ + Cl + 2 e⁻", "ωB97M-V": 11.37, "PBE0-D3(BJ)": 11.42, "r²SCAN-D4": 11.41, "B2GP-PLYP-D3(BJ)": 11.27, "CCSD(T)": 11.42}, {"member": "e⁻ + AlCl2(OiPr) → AlCl(OiPr)⁺ (rearranged) + Cl + 2 e⁻", "note": "AlCl(OiPr)⁺ has 1 new Al–C contact at a bonding distance (2.23 Å). So this value isn't comparable with an intact ion's.", "ωB97M-V": 12.06, "PBE0-D3(BJ)": 11.99, "r²SCAN-D4": 12.06, "B2GP-PLYP-D3(BJ)": 12.07, "CCSD(T)": 12.14}, {"member": "e⁻ + GaCl2(OiPr) → GaCl(OiPr)⁺ + Cl + 2 e⁻", "note": "In ωB97M-V the form found of GaCl(OiPr)⁺ lies 0.43 eV above GaCl and OiPr⁺ (rearranged), so it's at best metastable, and a loose complex of those would be lower.", "ωB97M-V": 11.64, "PBE0-D3(BJ)": 11.59, "r²SCAN-D4": 11.66, "B2GP-PLYP-D3(BJ)": 11.6, "CCSD(T)": 11.7}, {"member": "e⁻ + SiCl2(OiPr) → SiCl(OiPr)⁺ + Cl + 2 e⁻", "ωB97M-V": 11.49, "PBE0-D3(BJ)": 11.58, "r²SCAN-D4": 11.58, "B2GP-PLYP-D3(BJ)": 11.47, "CCSD(T)": 11.57}, {"member": "e⁻ + GeCl2(OiPr) → GeCl(OiPr)⁺ + Cl + 2 e⁻", "ωB97M-V": 11.22, "PBE0-D3(BJ)": 11.19, "r²SCAN-D4": 11.2, "B2GP-PLYP-D3(BJ)": 11.17, "CCSD(T)": 11.26}, {"member": "e⁻ + SnCl2(OiPr) → SnCl(OiPr)⁺ + Cl + 2 e⁻", "ωB97M-V": 10.88, "PBE0-D3(BJ)": 10.81, "r²SCAN-D4": 10.89, "B2GP-PLYP-D3(BJ)": 10.9, "CCSD(T)": 11.0}, {"member": "e⁻ + PCl2(OiPr) → PCl(OiPr)⁺ + Cl + 2 e⁻", "ωB97M-V": 10.76, "PBE0-D3(BJ)": 10.85, "r²SCAN-D4": 10.82, "B2GP-PLYP-D3(BJ)": 10.67, "CCSD(T)": 10.75}, {"member": "e⁻ + AsCl2(OiPr) → AsCl(OiPr)⁺ + Cl + 2 e⁻", "ωB97M-V": 10.9, "PBE0-D3(BJ)": 10.94, "r²SCAN-D4": 10.91, "B2GP-PLYP-D3(BJ)": 10.79, "CCSD(T)": 10.87}, {"member": "e⁻ + SbCl2(OiPr) → SbCl(OiPr)⁺ + Cl + 2 e⁻", "ωB97M-V": 11.01, "PBE0-D3(BJ)": 10.99, "r²SCAN-D4": 10.98, "B2GP-PLYP-D3(BJ)": 10.88, "CCSD(T)": 10.96}], "agreement": {"margin": 0.05, "all methods": {"on_each_member's_sign": {"agree": 14, "disagree": 0}, "on_each_pair's_order": {"agree": 81, "disagree": 1, "too_close_to_tell": 9}}, "PBE0-D3(BJ) against ωB97M-V": {"on_each_member's_sign": {"agree": 14, "disagree": 0}, "on_each_pair's_order": {"agree": 82, "disagree": 0, "too_close_to_tell": 9}, "mean_difference": -0.0336, "mean_absolute_difference_as_percent_of_the_mean_size": 0.6, "mean_absolute_difference_in_changes_between_members_as_percent_of_their_mean_size": 16.1}, "r²SCAN-D4 against ωB97M-V": {"on_each_member's_sign": {"agree": 14, "disagree": 0}, "on_each_pair's_order": {"agree": 86, "disagree": 0, "too_close_to_tell": 5}, "mean_difference": -0.00714, "mean_absolute_difference_as_percent_of_the_mean_size": 0.4, "mean_absolute_difference_in_changes_between_members_as_percent_of_their_mean_size": 12.3}, "B2GP-PLYP-D3(BJ) against ωB97M-V": {"on_each_member's_sign": {"agree": 14, "disagree": 0}, "on_each_pair's_order": {"agree": 86, "disagree": 0, "too_close_to_tell": 5}, "mean_difference": -0.0529, "mean_absolute_difference_as_percent_of_the_mean_size": 0.5, "mean_absolute_difference_in_changes_between_members_as_percent_of_their_mean_size": 11.3}, "CCSD(T) against ωB97M-V": {"on_each_member's_sign": {"agree": 14, "disagree": 0}, "on_each_pair's_order": {"agree": 86, "disagree": 0, "too_close_to_tell": 5}, "mean_difference": 0.0293, "mean_absolute_difference_as_percent_of_the_mean_size": 0.5, "mean_absolute_difference_in_changes_between_members_as_percent_of_their_mean_size": 12.2}}}, {"quantity": "the threshold at 0 K of dissociative attachment, with the electron on what remains, in eV", "methods_and_checks": ["A threshold is the least energy that an electron has to bring for the parts at rest, with no barrier or resonance calculated, and a negative one means that the step gives out energy. Single points in PySCF, in a triple-zeta basis with diffuse functions (quadruple zeta for CCSD(T)), on ωB97X-D3(BJ) structures, with a shared spin–orbit shift and, unless the value is vertical, zero-point energy. A member may never have been made. Each ion has the lowest form that any start reached. Other isomers weren't searched for, and may lie lower. Thresholds of attachment aren't checked against measurements."], "members": [{"member": "e⁻ + ScCl2(OiPr) → ScCl(OiPr)⁻ + Cl", "note": "In the reference determinant of CCSD(T), ScCl(OiPr)⁻ is a mixture of spins (⟨S²⟩ is 0.38, against 0.00 for a pure singlet), which makes CCSD(T) less sure.", "ωB97M-V": 4.22, "PBE0-D3(BJ)": 4.34, "r²SCAN-D4": 4.36, "B2GP-PLYP-D3(BJ)": 4.31, "CCSD(T)": 4.2}, {"member": "e⁻ + YCl2(OiPr) → YCl(OiPr)⁻ + Cl", "ωB97M-V": 4.24, "PBE0-D3(BJ)": 4.22, "r²SCAN-D4": 4.4, "B2GP-PLYP-D3(BJ)": 4.16, "CCSD(T)": 4.02}, {"member": "e⁻ + LaCl2(OiPr) → LaCl(OiPr)⁻ + Cl", "ωB97M-V": 4.45, "PBE0-D3(BJ)": 4.39, "r²SCAN-D4": 4.55, "B2GP-PLYP-D3(BJ)": 4.32, "CCSD(T)": 4.14}, {"member": "e⁻ + ZrCl2(OiPr) → ZrCl(OiPr)⁻ + Cl", "ωB97M-V": 4.29, "PBE0-D3(BJ)": 4.46, "r²SCAN-D4": 4.52, "B2GP-PLYP-D3(BJ)": 4.38, "CCSD(T)": 4.24}, {"member": "e⁻ + HfCl2(OiPr) → HfCl(OiPr)⁻ + Cl", "ωB97M-V": 4.36, "PBE0-D3(BJ)": 4.48, "r²SCAN-D4": 4.67, "B2GP-PLYP-D3(BJ)": 4.42, "CCSD(T)": 4.3}, {"member": "e⁻ + BCl2(OiPr) → BCl(OiPr)⁻ (as loosely held pieces) + Cl", "note": "BCl(OiPr)⁻ has 1 stretched or broken B–Cl bond (6.10 Å). Without the long bond, its pieces are C3H7BO (Hirshfeld charge -0.22) and Cl (Hirshfeld charge -0.79). So this value isn't comparable with an intact ion's.", "ωB97M-V": 3.92, "PBE0-D3(BJ)": 4.19, "r²SCAN-D4": 4.18, "B2GP-PLYP-D3(BJ)": 3.98, "CCSD(T)": 3.88}, {"member": "e⁻ + AlCl2(OiPr) → AlCl(OiPr)⁻ + Cl", "ωB97M-V": 3.03, "PBE0-D3(BJ)": 3.03, "r²SCAN-D4": 3.18, "B2GP-PLYP-D3(BJ)": 3.09, "CCSD(T)": 3.02}, {"member": "e⁻ + GaCl2(OiPr) → GaCl(OiPr)⁻ + Cl", "ωB97M-V": 1.44, "PBE0-D3(BJ)": 1.53, "r²SCAN-D4": 1.57, "B2GP-PLYP-D3(BJ)": 1.53, "CCSD(T)": 1.51}, {"member": "e⁻ + SiCl2(OiPr) → SiCl(OiPr)⁻ + Cl", "ωB97M-V": 2.24, "PBE0-D3(BJ)": 2.31, "r²SCAN-D4": 2.42, "B2GP-PLYP-D3(BJ)": 2.3, "CCSD(T)": 2.22}, {"member": "e⁻ + GeCl2(OiPr) → GeCl(OiPr)⁻ + Cl", "ωB97M-V": 1.01, "PBE0-D3(BJ)": 1.1, "r²SCAN-D4": 1.17, "B2GP-PLYP-D3(BJ)": 1.05, "CCSD(T)": 0.99}, {"member": "e⁻ + SnCl2(OiPr) → SnCl(OiPr)⁻ + Cl", "ωB97M-V": 0.7, "PBE0-D3(BJ)": 0.76, "r²SCAN-D4": 0.83, "B2GP-PLYP-D3(BJ)": 0.65, "CCSD(T)": 0.63}, {"member": "e⁻ + PCl2(OiPr) → PCl(OiPr)⁻ + Cl", "ωB97M-V": 2.53, "PBE0-D3(BJ)": 2.58, "r²SCAN-D4": 2.61, "B2GP-PLYP-D3(BJ)": 2.5, "CCSD(T)": 2.43}, {"member": "e⁻ + AsCl2(OiPr) → AsCl(OiPr)⁻ + Cl", "ωB97M-V": 2.04, "PBE0-D3(BJ)": 2.14, "r²SCAN-D4": 2.18, "B2GP-PLYP-D3(BJ)": 2.07, "CCSD(T)": 2.0}, {"member": "e⁻ + SbCl2(OiPr) → SbCl(OiPr)⁻ + Cl", "ωB97M-V": 2.0, "PBE0-D3(BJ)": 2.08, "r²SCAN-D4": 2.16, "B2GP-PLYP-D3(BJ)": 2.05, "CCSD(T)": 2.0}], "agreement": {"margin": 0.05, "all methods": {"on_each_member's_sign": {"agree": 14, "disagree": 0}, "on_each_pair's_order": {"agree": 82, "disagree": 3, "too_close_to_tell": 6}}, "PBE0-D3(BJ) against ωB97M-V": {"on_each_member's_sign": {"agree": 14, "disagree": 0}, "on_each_pair's_order": {"agree": 83, "disagree": 2, "too_close_to_tell": 6}, "mean_difference": 0.0814, "mean_absolute_difference_as_percent_of_the_mean_size": 3.2, "mean_absolute_difference_in_changes_between_members_as_percent_of_their_mean_size": 5.7}, "r²SCAN-D4 against ωB97M-V": {"on_each_member's_sign": {"agree": 14, "disagree": 0}, "on_each_pair's_order": {"agree": 86, "disagree": 1, "too_close_to_tell": 4}, "mean_difference": 0.166, "mean_absolute_difference_as_percent_of_the_mean_size": 5.8, "mean_absolute_difference_in_changes_between_members_as_percent_of_their_mean_size": 4.3}, "B2GP-PLYP-D3(BJ) against ωB97M-V": {"on_each_member's_sign": {"agree": 14, "disagree": 0}, "on_each_pair's_order": {"agree": 84, "disagree": 2, "too_close_to_tell": 5}, "mean_difference": 0.0243, "mean_absolute_difference_as_percent_of_the_mean_size": 2.3, "mean_absolute_difference_in_changes_between_members_as_percent_of_their_mean_size": 4.8}, "CCSD(T) against ωB97M-V": {"on_each_member's_sign": {"agree": 14, "disagree": 0}, "on_each_pair's_order": {"agree": 84, "disagree": 3, "too_close_to_tell": 4}, "mean_difference": -0.0636, "mean_absolute_difference_as_percent_of_the_mean_size": 2.5, "mean_absolute_difference_in_changes_between_members_as_percent_of_their_mean_size": 6.1}}}]}